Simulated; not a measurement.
{"formula": "Y2Pt4Al3", "space_group": "Cmce", "property": "relaxed structure and formation energy", "method": {"name": "r²SCAN", "program": "our DFT code", "known_error": "On alloys and other crystals with few anions or none in our tests, it missed measured formation enthalpies by 0.05 eV per atom and volumes by 1.5% on average. Its competing phases and elements may have used any of our builds. Put on one zero, their energies agreed within 0.13 meV per atom in nine of ten, but about one magnetic run in fifty ended in another state."}, "notes": ["A learned potential took the relaxation's first steps, and DFT finished it. No distortion of lower symmetry was looked for, except any that an order of spins or orbitals brings, so the crystal may be unstable against one.", "The values with spin–orbit coupling rest on a further run, with no atom moved. All the others leave it out. In our tests on six compounds, our DFT code and VASP differed by 0.01 eV per atom on average in the coupling's effect on the formation energy.", "The hull is built from a list of measured and predicted phases of these elements, in the same method. Most of those were relaxed by a learned potential and then loosely by DFT, which in a few left the potential's cell as it was.", "In our tests the cohesive energies of 22 transition metals missed by 0.4 eV per atom on average, and a compound carries its elements' errors in proportion.", "The states at the Fermi level are averaged over about 0.1 eV.", "A label such as Pt1 counts that element's sites, in the structure's order.", "The formation energy is relative to hcp Y (ferromagnetic in r²SCAN, unlike the real metal; the moments lower that metal by about 40 meV per Y atom), fcc Pt and fcc Al.", "Our list of phases has no other structure of this formula, so none was compared."], "values": {"formation_energy_eV_per_atom": -1.256, "energy_above_hull_meV_per_atom": 0, "cohesive_energy_eV_per_atom": 5.89, "band_gap_eV": 0.0, "states_at_fermi_level_per_eV_per_atom": 0.48, "unenhanced_sommerfeld_coefficient_mJ_per_K2_per_mol_of_atoms": 1.12, "density_g_per_cm3": 10.8, "volume_Å3_per_atom": 17.75, "magnetic_order": "none", "formation_energy_with_spin_orbit_eV_per_atom": -1.238, "band_gap_with_spin_orbit_eV": 0.0, "states_at_fermi_level_with_spin_orbit_per_eV_per_atom": 0.47, "dimensions_of_bonding": 3, "is_polar": false, "nearest_neighbours_Å": {"Pt–Al": 2.52, "Y–Pt": 3.01}, "neighbours": {"Y": "8 Pt at 3.01 to 3.33 Å, 7 Al at 3.11 to 3.48 Å and 3 Y (1 at 3.52 and 2 at 3.67 Å)", "Pt1": "3 Al (2 at 2.52 and 1 at 2.55 Å), 4 Pt (2 at 2.78 and 2 at 3.13 Å) and 4 Y (2 at 3.01 and 2 at 3.13 Å)", "Pt2": "5 Al (2 at 2.57, 2 at 2.60 and 1 at 2.80 Å), 4 Y (2 at 3.06, 1 at 3.11 and 1 at 3.33 Å) and 2 Pt at 3.13 Å", "Al1": "6 Pt (4 at 2.52 and 2 at 2.80 Å) and 6 Y (4 at 3.29 and 2 at 3.48 Å) [icosahedron]", "Al2": "5 Pt (1 at 2.55, 2 at 2.57 and 2 at 2.60 Å), 2 Al at 2.78 Å and 4 Y (2 at 3.11 and 2 at 3.47 Å)"}, "lowest_mixture_of_other_formulas": [{"formula": "YPt3Al2", "space_group": "P6_3/mmc", "share_of_atoms": 0.667, "formation_energy_eV_per_atom": -1.257, "structure_is_from": "OQMD"}, {"formula": "YPtAl", "space_group": "Pnma", "share_of_atoms": 0.333, "formation_energy_eV_per_atom": -1.241, "structure_is_from": "the Materials Project"}], "energy_above_that_mixture_meV_per_atom": -5}, "structure": {"cell": {"a": 5.558, "b": 15.22, "c": 7.552}, "sites": [["Y", "8f", 0, 0.1061, 0.4083], ["Pt", "8e", 0.25, 0.4393, 0.25], ["Pt", "8f", 0, 0.1832, 0.0266], ["Al", "4a", 0, 0, 0], ["Al", "8e", 0.25, 0.2716, 0.25]], "relaxed_in": "r²SCAN", "before_relaxation": {"source": "a calculated one from the Alexandria database", "space_group": "Cmce", "cell": {"a": 5.592, "b": 15.272, "c": 7.609}, "sites": [["Y", "8f", 0, 0.1063, 0.4076], ["Pt", "8e", 0.25, 0.44, 0.25], ["Pt", "8f", 0, 0.1832, 0.0271], ["Al", "4a", 0, 0, 0], ["Al", "8e", 0.25, 0.2719, 0.25]]}}, "notes_on_the_results": {"notes": ["The relaxed crystal is itself among the listed phases, one from Alexandria.", "No lower state came from starting with parallel or opposed spins."]}, "run_times": {"relaxation_and_ground_state": ["The learned potential PET-MAD, first guess at the structure, which DFT may not use (18 atoms): 10 s on 4 vCPUs (AMD EPYC).", "Our DFT code, r²SCAN single point, 2 runs (18 atoms): 17 s (120 k-points, light settings) and 20 s (36 k-points, spin-polarised) on 4 vCPUs (AMD EPYC).", "Our DFT code, r²SCAN single point, 9 runs: from 11 s to 29 s (both of those: 18 atoms, 120 k-points, spin-polarised, light settings) on 16 vCPUs, summing to 2.8 min.", "Our DFT code, r²SCAN relaxation (18 atoms, 144 k-points, 6 steps): 18 s on 16 vCPUs (AMD EPYC).", "Our DFT code, r²SCAN single point with band energies (18 atoms, 160 k-points, bands at 134 k-points): 21 s on 16 vCPUs (AMD EPYC).", "Our DFT code, r²SCAN single point with density of states (18 atoms, 72 k-points, 576-point k-mesh for the density of states): 17 s on 16 vCPUs (AMD EPYC).", "Our DFT code, r²SCAN+SOC single point with density of states (18 atoms, 72 k-points, 576-point k-mesh for the density of states): 51 s on 16 vCPUs (AMD EPYC).", "Together these used 76 vCPU-minutes."]}}